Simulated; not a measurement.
{"material": "amorphous SiO₂/largely crystalline HfO₂ with an oxide layer of 50% Ce and 50% Ga", "family": "dipole layers between amorphous silica and largely crystalline hafnia", "design": {"dopant": "Ce", "codopant": "Ga", "share": 50}, "added_cations_1e14_per_cm2": {"Ce": 3.63, "Ga": 3.63}, "method": "Learned potentials made this structure. NEP89 quenched the two films, and PET-MAD relaxed them, and then, with every mass set to 25 u, melted the middle of the stack at 5000 K, held it at 3200 K for 4.5 ps, cooled it to 1400 K in 9 ps and then to 100 K, and relaxed it. r²SCAN at 500 eV (PAW, Γ point, dipole correction) then relaxed it for up to 12 steps, towards 0.12 eV/Å. Atoms tagged 0 stayed where the potentials put them, and those tagged 2 moved as one body. The undoped stacks' and crystalline oxides' values were calculated beforehand in the DFT code, with the same PAW files. A threshold shift is the vacuum step of a blank, which is the same stack with a layer of HfO₂, less this stack's.", "check_against_measurements": "This method missed its check: for six elements, differences between mean shifts were 0.32 V off, where 0.25 was allowed and predicting no change gives 0.44. That supports a large change's direction, and not its size. The other quantities are unchecked. No measured shift was compared for Ce. No measured shift was compared for Ga.", "limits": "There is no silicon channel, gate metal or fixed charge, and the layer was put at the interface by hand. The potentials have no explicit long-range electrostatics. PET-MAD's energies favour large dipoles more than r²SCAN's do, so it probably exaggerates differences between layers. The slab's free faces can set its gap. The melt's height is fixed by an assumed volume for each oxide, which the added thickness mostly repeats.", "note": "This is one small glass. Its step scatters from glass to glass by 0.6 to 1.2 V, depending on the layer, so only the mean of many is a prediction. A state's shares are as the DFT code divides it among the atoms, and another division would give other shares.", "zero_of_the_shifts": "The blank only adds HfO₂ to HfO₂, which should shift nothing, yet its vacuum step lies 0.26 ± 0.05 V from that of the stack with no layer, for an unknown cause. So the zero of these shifts is unsure by about that much, and those from the blank were mostly more negative than the measured ones. This layer's mean shift is negative from the blank and positive from the stack with no layer, so the calculation doesn't show which way it moves a threshold.", "threshold_shift_of_all_cells_V": {"mean": -0.253, "standard_error": 0.059, "cells": 126, "mean_from_the_stack_with_no_layer": 0.024}, "r2SCAN": {"vacuum_step_hafnia_less_silica_eV": -0.976, "slab_gap_eV": 1.241, "highest_filled_state_shares": {"Si": 0.0, "O": 0.96, "Hf": 0.04, "Ga": 0.0, "Ce": 0.0}, "lowest_empty_state_shares": {"Si": 0.0, "O": 0.04, "Hf": 0.0, "Ga": 0.0, "Ce": 0.95}, "threshold_shift_V": 0.124, "largest_force_left_eV_per_angstrom": 1.062, "dopants": {"Ce": {"effective_coordination_number": 4.85, "oxygen_bond_angstrom": 2.222, "share_of_its_oxygens_on_Si": 0.58, "share_of_its_oxygens_on_Hf": 0.42}, "Ga": {"effective_coordination_number": 3.88, "oxygen_bond_angstrom": 1.86, "share_of_its_oxygens_on_Si": 0.33, "share_of_its_oxygens_on_Hf": 0.42}}, "Si_O_Si_bridges": 41, "oxygens_on_one_Si": 14, "O_O_bonds": 0}, "structure_from_the_learned_potentials": {"cell_angstrom": [10.5, 10.5, 29.0], "elements": "Si O Si O O O O O O Si O O O O Si Si O Si O Si O O O O Si O Si Si O O Si O O Si Si Si O O O Si O Si O O O Si Si Si Si O O O O O O O O O O O Si Si O O Si O O Si O O O O O O O Hf Hf O O Hf O O O Hf O O Hf O Hf O O Hf O Hf O O Hf Hf O O Hf O O Hf O O O O Hf Hf Hf O O O O O Hf O Hf O O O O O O O O Hf Hf O O O Hf Hf Hf O O O O O O Hf Hf O Ga O O O O Ga O O O Ce O O O Ga O Ce O Ce Ga O O Ce", "tags": "0001010000110101000111100111100111110110010100100001100100011101111000111121211111212121212121111122121121212222111221222221121112212212122212221111111111111111111111", "positions_angstrom": [[9.522, 5.212, 6.421], [1.116, 10.161, 7.632], [8.882, 2.516, 6.415], [2.685, 9.204, 11.825], [2.77, 6.05, 5.589], [8.061, 2.884, 12.405], [8.828, 3.955, 5.638], [6.67, 3.954, 8.988], [2.35, 8.626, 5.707], [1.227, 9.735, 6.042], [8.16, 7.677, 12.561], [0.187, 8.039, 13.301], [7.623, 1.512, 6.148], [4.251, 8.407, 9.941], [9.323, 7.994, 6.361], [3.379, 4.482, 9.161], [2.025, 3.406, 5.327], [4.542, 7.228, 8.872], [2.175, 1.933, 7.377], [2.784, 9.124, 10.207], [8.923, 1.469, 10.401], [1.085, 1.888, 9.688], [2.81, 2.702, 11.843], [5.944, 7.46, 8.053], [6.15, 8.318, 6.673], [6.707, 0.709, 13.13], [9.689, 7.208, 12.296], [10.461, 8.199, 9.41], [2.764, 0.075, 9.457], [8.635, 5.38, 7.789], [1.447, 2.0, 5.92], [7.421, 9.769, 10.583], [6.189, 1.976, 10.779], [10.47, 2.7, 16.294], [3.785, 2.876, 13.138], [1.565, 2.958, 10.823], [1.71, 0.561, 5.199], [4.245, 3.152, 9.459], [1.123, 9.121, 16.209], [3.375, 7.465, 6.157], [9.518, 6.581, 5.579], [9.169, 2.866, 11.21], [7.717, 8.217, 6.254], [4.308, 5.768, 9.523], [3.365, 7.484, 7.783], [2.111, 4.739, 6.303], [3.286, 8.186, 12.991], [8.258, 4.146, 8.764], [6.875, 0.624, 7.314], [3.033, 4.495, 7.598], [9.944, 7.774, 7.867], [6.398, 5.838, 14.172], [0.214, 3.067, 11.744], [5.924, 9.937, 6.766], [8.842, 2.826, 8.012], [9.962, 9.712, 9.742], [4.935, 7.755, 5.702], [0.576, 4.932, 6.801], [10.242, 9.147, 5.673], [1.574, 8.216, 9.593], [8.562, 0.017, 9.739], [5.77, 2.666, 9.398], [5.98, 1.523, 8.306], [9.937, 7.282, 10.658], [6.618, 2.098, 12.339], [8.946, 4.139, 10.217], [9.9, 5.669, 12.828], [1.67, 0.915, 8.53], [10.326, 1.927, 6.043], [8.086, 10.448, 8.159], [2.022, 4.332, 10.054], [1.4, 6.643, 15.577], [1.3, 1.186, 20.166], [6.558, 3.85, 18.098], [1.304, 4.685, 23.796], [1.046, 10.205, 17.848], [8.309, 6.13, 22.266], [9.947, 0.945, 18.302], [1.357, 8.878, 19.455], [10.022, 7.707, 19.627], [8.438, 3.656, 19.694], [1.298, 3.695, 19.943], [6.552, 2.294, 21.79], [10.117, 2.401, 19.683], [1.297, 2.241, 23.734], [10.063, 6.166, 18.221], [3.052, 3.537, 23.373], [2.942, 6.225, 18.326], [6.554, 3.544, 23.377], [1.241, 6.406, 20.153], [4.807, 9.936, 23.793], [3.001, 2.413, 19.649], [10.05, 7.537, 21.775], [3.073, 7.775, 19.622], [8.277, 1.155, 20.208], [9.753, 9.004, 18.061], [8.273, 10.266, 18.661], [4.817, 10.339, 18.23], [6.557, 10.264, 21.98], [8.309, 9.942, 23.791], [6.556, 2.555, 19.684], [3.057, 5.008, 21.981], [8.841, 7.577, 15.516], [6.481, 7.755, 19.651], [10.053, 10.263, 21.969], [4.187, 6.354, 16.204], [3.051, 2.287, 21.785], [8.967, 2.187, 15.913], [4.807, 0.878, 22.271], [10.056, 8.791, 23.359], [1.304, 0.875, 22.258], [10.045, 2.291, 21.779], [2.924, 0.921, 18.182], [6.514, 6.358, 18.118], [8.26, 6.396, 20.063], [8.305, 2.249, 23.742], [4.807, 6.126, 22.269], [4.967, 1.062, 16.515], [3.058, 8.789, 23.363], [6.567, 7.542, 21.784], [3.06, 7.535, 21.78], [3.058, 10.26, 21.972], [4.801, 4.688, 23.801], [6.566, 9.223, 18.115], [4.736, 8.93, 19.858], [1.306, 7.494, 23.728], [4.876, 1.132, 19.961], [1.287, 5.067, 18.513], [8.222, 5.166, 18.318], [8.316, 7.498, 23.741], [6.556, 5.015, 21.987], [8.25, 8.88, 20.088], [8.304, 0.882, 22.264], [1.306, 6.122, 22.262], [4.752, 5.145, 18.164], [4.799, 2.244, 23.746], [2.885, 3.702, 17.887], [4.812, 7.495, 23.739], [8.306, 4.692, 23.798], [10.055, 5.009, 21.977], [4.827, 6.367, 20.04], [6.562, 8.792, 23.369], [10.052, 3.538, 23.369], [1.307, 9.936, 23.784], [0.071, 8.014, 15.183], [6.909, 1.311, 18.093], [3.467, 4.289, 13.941], [4.706, 3.664, 19.686], [1.038, 1.444, 16.436], [4.84, 5.294, 14.873], [4.889, 8.068, 12.646], [3.439, 8.832, 17.641], [8.126, 4.767, 16.285], [3.176, 2.193, 16.127], [5.037, 3.839, 16.111], [10.392, 3.527, 17.764], [3.436, 1.657, 14.112], [2.94, 7.822, 16.065], [5.407, 3.007, 12.956], [6.888, 2.63, 16.183], [2.636, 6.689, 12.86], [1.28, 5.363, 13.828], [7.857, 6.162, 15.13], [0.786, 3.681, 15.276], [3.219, 8.725, 14.501], [6.643, 9.088, 12.423]]}, "structure_after_r2SCAN": {"cell_angstrom": [10.5, 10.5, 29.0], "elements": "Si O Si O O O O O O Si O O O O Si Si O Si O Si O O O O Si O Si Si O O Si O O Si Si Si O O O Si O Si O O O Si Si Si Si O O O O O O O O O O O Si Si O O Si O O Si O O O O O O O Hf Hf O O Hf O O O Hf O O Hf O Hf O O Hf O Hf O O Hf Hf O O Hf O O Hf O O O O Hf Hf Hf O O O O O Hf O Hf O O O O O O O O Hf Hf O O O Hf Hf Hf O O O O O O Hf Hf O Ga O O O O Ga O O O Ce O O O Ga O Ce O Ce Ga O O Ce", "tags": "0001010000110101000111100111100111110110010100100001100100011101111000111121211111212121212121111122121121212222111221222221121112212212122212221111111111111111111111", "positions_angstrom": [[9.522, 5.212, 6.421], [1.116, 10.161, 7.632], [8.882, 2.516, 6.415], [2.478, 9.142, 11.801], [2.77, 6.05, 5.589], [7.946, 2.926, 12.366], [8.828, 3.955, 5.638], [6.67, 3.954, 8.988], [2.35, 8.626, 5.707], [1.227, 9.735, 6.042], [7.669, 7.219, 12.005], [-0.381, 7.894, 13.055], [7.623, 1.512, 6.148], [4.211, 8.385, 9.973], [9.323, 7.994, 6.361], [3.355, 4.486, 9.162], [2.025, 3.406, 5.327], [4.542, 7.228, 8.872], [2.175, 1.933, 7.377], [2.737, 9.104, 10.2], [8.884, 1.486, 10.4], [0.972, 1.892, 9.604], [2.816, 2.369, 11.579], [5.944, 7.46, 8.053], [6.15, 8.318, 6.673], [6.642, 0.721, 13.101], [9.273, 6.995, 11.954], [10.439, 8.204, 9.368], [2.731, 0.076, 9.488], [8.635, 5.38, 7.789], [1.447, 2.0, 5.92], [7.44, 9.818, 10.67], [6.084, 2.018, 10.796], [9.661, 2.966, 15.994], [3.549, 2.797, 12.978], [1.497, 2.904, 10.761], [1.71, 0.561, 5.199], [4.226, 3.158, 9.398], [0.187, 9.43, 15.836], [3.375, 7.465, 6.157], [9.518, 6.581, 5.579], [9.112, 2.872, 11.221], [7.717, 8.217, 6.254], [4.277, 5.775, 9.536], [3.365, 7.484, 7.783], [2.111, 4.739, 6.303], [3.119, 8.49, 13.181], [8.258, 4.146, 8.764], [6.875, 0.624, 7.314], [3.033, 4.495, 7.598], [9.944, 7.774, 7.867], [5.651, 6.037, 13.843], [0.183, 3.025, 11.739], [5.924, 9.937, 6.766], [8.842, 2.826, 8.012], [9.937, 9.69, 9.779], [4.935, 7.755, 5.702], [0.576, 4.932, 6.801], [10.242, 9.147, 5.673], [1.544, 8.187, 9.57], [8.549, 0.024, 9.751], [5.747, 2.678, 9.379], [5.98, 1.523, 8.306], [9.836, 7.144, 10.432], [6.506, 2.124, 12.345], [8.949, 4.139, 10.212], [9.645, 5.496, 12.503], [1.67, 0.915, 8.53], [10.326, 1.927, 6.043], [8.086, 10.448, 8.159], [2.007, 4.317, 10.083], [0.601, 6.87, 15.445], [0.381, 1.465, 19.877], [5.653, 4.189, 17.82], [0.38, 4.957, 23.498], [0.118, 10.463, 17.502], [7.385, 6.402, 21.967], [9.063, 1.212, 17.997], [0.417, 9.145, 19.143], [9.116, 8.0, 19.333], [7.551, 3.936, 19.399], [0.396, 3.972, 19.642], [5.628, 2.567, 21.492], [9.223, 2.66, 19.386], [0.373, 2.514, 23.435], [9.158, 6.443, 17.942], [2.128, 3.81, 23.074], [2.029, 6.502, 17.999], [5.63, 3.816, 23.078], [0.34, 6.676, 19.85], [3.883, 10.208, 23.494], [2.092, 2.691, 19.354], [9.126, 7.809, 21.476], [2.126, 8.009, 19.358], [7.357, 1.418, 19.908], [8.82, 9.255, 17.718], [7.375, 10.554, 18.346], [3.803, 10.578, 18.018], [5.633, 10.536, 21.681], [7.385, 10.214, 23.492], [5.673, 2.837, 19.371], [2.133, 5.28, 21.682], [7.967, 7.938, 14.861], [5.552, 8.068, 19.376], [9.129, 10.536, 21.67], [3.374, 6.508, 15.926], [2.127, 2.559, 21.486], [8.165, 2.59, 15.5], [3.883, 1.151, 21.972], [9.132, 9.063, 23.06], [0.38, 1.148, 21.959], [9.121, 2.563, 21.48], [1.966, 1.171, 17.899], [5.616, 6.702, 17.827], [7.338, 6.681, 19.786], [7.381, 2.521, 23.444], [3.883, 6.399, 21.971], [4.12, 1.438, 16.493], [2.134, 9.062, 23.064], [5.643, 7.815, 21.485], [2.136, 7.808, 21.482], [2.134, 10.532, 21.674], [3.877, 4.96, 23.502], [5.612, 9.59, 17.862], [3.79, 9.191, 19.62], [0.382, 7.766, 23.43], [3.988, 1.396, 19.657], [0.382, 5.337, 18.205], [7.302, 5.485, 18.081], [7.392, 7.771, 23.442], [5.632, 5.287, 21.688], [7.345, 9.157, 19.773], [7.38, 1.155, 21.966], [0.382, 6.394, 21.963], [3.872, 5.422, 17.856], [3.875, 2.517, 23.448], [2.013, 3.966, 17.592], [3.888, 7.767, 23.44], [7.382, 4.965, 23.499], [9.131, 5.281, 21.678], [3.906, 6.637, 19.73], [5.638, 9.064, 23.07], [9.128, 3.811, 23.07], [0.383, 10.208, 23.485], [-0.704, 8.183, 14.889], [6.254, 1.733, 17.723], [2.91, 4.229, 13.507], [3.811, 3.913, 19.388], [0.172, 1.675, 16.099], [3.998, 5.621, 14.421], [4.724, 8.669, 13.008], [2.479, 9.062, 17.419], [7.332, 5.142, 16.055], [2.339, 2.477, 15.857], [4.212, 4.115, 15.762], [9.553, 3.778, 17.454], [3.105, 1.686, 14.031], [2.161, 7.982, 15.908], [5.212, 2.94, 13.029], [6.043, 2.959, 15.908], [2.766, 6.845, 13.382], [0.825, 5.529, 13.704], [7.038, 6.426, 14.843], [0.145, 3.934, 15.073], [2.651, 9.146, 14.562], [6.693, 9.085, 12.506]]}, "run_times": ["melt and quench of 2 cells with the learned potential PET-MAD, 64 runs (166 atoms): 2,570 to 5,156 s each on 4 vCPUs (AMD EPYC, Intel Xeon).", "r²SCAN relaxation, 128 runs (166 atoms): 388 to 4,850 s each on 16 vCPUs (AMD EPYC, Intel Xeon).", "HSE06 single point, 4 runs (166 atoms): 879 to 1,239 s each on 16 vCPUs (AMD EPYC, Intel Xeon)."]}